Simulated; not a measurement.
{"formula": "Tl3Nd2DyS6", "space_group": "C2/m", "property": "electric field gradients and quadrupole couplings", "method": {"name": "r²SCAN+rVV10", "program": "our DFT code", "known_error": "In our tests on 74 crystals, 83 quadrupole couplings of various elements lay typically 10% from the measured ones, and within 25% four times in five, though small ones can be far off."}, "notes": ["The gradients are for atoms at rest. Vzz is the tensor's principal value of largest size. A coupling is the size of eQVzz/h, for the isotope's tabulated quadrupole moment Q (Stone, IAEA, INDC(NDS)-0833, 2021). A site's number counts its element's sites in the structure's order.", "Spin–orbit coupling is left out, which can move the gradients at and beside Tl. In our tests it moved some heavy elements' by next to nothing, and Bi's in Bi₂Se₃ by over half.", "We haven't compared a gradient at Tl1 and Tl2 with measurement, so the known error doesn't cover it.", "Any hyperfine field from the 4f moments of Nd and Dy is left out.", "The remaining notes are on the crystal's structure and ground state.", "Nd and Dy are calculated as trivalent, with their 4f electrons held in the core, so those moments and levels are left out. Their PAW files are pslibrary's, regenerated with an added f projector that was set by agreement with VASP.", "The gap in r²SCAN+rVV10 is typically 20 to 30% too narrow, by our tests.", "The ground state's values with spin–orbit coupling are our DFT code's without it, plus the changes that VASP finds in r²SCAN, since our DFT code can't add it with our PAW files that hold 4f electrons in the core."], "values": {"sites": {"Tl1": {"Vzz_1e21_V_per_m2": -7.15, "asymmetry": 0.36}, "Tl2": {"Vzz_1e21_V_per_m2": -6.72, "asymmetry": 0.1}, "Nd": {"Vzz_1e21_V_per_m2": null}, "Dy": {"Vzz_1e21_V_per_m2": null}, "S1": {"Vzz_1e21_V_per_m2": 1.11, "asymmetry": 0.1, "Vzz_axis": "at 54° to its shortest bond (to Dy)", "isotope": "33S", "quadrupole_coupling_size_MHz": 1.86, "highest_NQR_line_MHz": 0.933}, "S2": {"Vzz_1e21_V_per_m2": 1.01, "asymmetry": 0.07, "Vzz_axis": "at 54° to its shortest bond (to Dy)", "isotope": "33S", "quadrupole_coupling_size_MHz": 1.69, "highest_NQR_line_MHz": 0.844}}}, "structure": {"cell": {"a": 7.089, "b": 12.275, "c": 7.803, "beta": 107.61}, "sites": [["Tl", "2a", 0, 0, 0], ["Tl", "4g", 0, 0.3322, 0], ["Nd", "4h", 0, 0.1666, 0.5], ["Dy", "2d", 0, 0.5, 0.5], ["S", "4i", 0.2449, 0, 0.7064], ["S", "8j", 0.2301, 0.3381, 0.704]], "relaxed_in": "r²SCAN+rVV10", "starting_structure": "a calculated one from the Alexandria database"}, "ground_state": {"method": "r²SCAN+rVV10", "program": "our DFT code", "energy_above_hull_meV_per_atom": 3, "magnetic_order_without_4f_moments": "none"}, "notes_on_the_results": {"notes": ["In 10²¹ V/m², Vzz comes out as +4.33 (asymmetry 0.13) at Nd and +2.21 (asymmetry 0.40) at Dy. That isn't given as a value, since the 4f electrons are frozen as a round shell, which leaves out their own gradient.", "By Löwdin's projections, S1's p orbital along the axis of Vzz holds 1.56 electrons, and the two across it 1.60 each on average; S2's p orbital along the axis of Vzz holds 1.56 electrons, and the two across it 1.60 each on average. These counts move charge from anions to cations, so they compare only between sites with like neighbours, and to about 0.03 electron. In our tests an imbalance of under 0.2 electron followed the gradient poorly."]}, "run_times": {"this_property": ["Our DFT code, r²SCAN+rVV10 single point with electric field gradients (12 atoms, 135 k-points): 13 s on 16 vCPUs (Intel Xeon).", "Our DFT code, r²SCAN+rVV10 single point (12 atoms, 135 k-points): 10 s on 16 vCPUs (Intel Xeon).", "Together these used 6.1 vCPU-minutes."]}}